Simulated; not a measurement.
{"formula": "ScTaMn4", "space_group": "R3m", "property": "Bader charges", "method": {"name": "r²SCAN, with Bader's analysis of the density", "program": "our DFT code", "known_error": "In our tests on over 100 crystals, our DFT code's and VASP's mean charges of an element differed by 0.01 e in the median, and by about 0.3 e at most, in perchlorates, where our DFT code's match a calculation with all the electrons."}, "notes": ["Sites are numbered by element in the order of the structure's list, and are given only where an element's atoms differ by 0.05 e or more.", "A Bader charge is not an oxidation state: in a salt it's usually smaller, and in an alloy it also counts how the atoms share the space.", "Our own script averages the atoms' charges, and gives any maximum of the density on a bond between two like atoms of a non-metal or metalloid to those atoms.", "Electrons between the atoms, as in an electride, count as an atom's unless the density has a maximum there.", "The values leave out spin–orbit coupling.", "The remaining notes are on the crystal's structure and ground state.", "The magnetic orders were compared without spin–orbit coupling, which is strong on Ta, and can change which is lowest.", "r²SCAN can give a metal moments that are too large, or that the real one lacks, and can choose the wrong order."], "values": {"mean_charges_e": {"Sc": 1.48, "Ta": 0.37, "Mn": -0.46}, "charges_of_unlike_sites_e": {"Mn1": -0.51, "Mn2": -0.45}, "mean_basin_volumes_Å3": {"Sc": 10.5, "Ta": 19.0, "Mn": 14.9}}, "structure": {"cell": {"a": 5.105, "c": 11.855}, "sites": [["Sc", "3a", 0, 0, 0], ["Ta", "3a", 0, 0, 0.2503], ["Mn", "3a", 0, 0, 0.6268], ["Mn", "9b", 0.1664, 0.8336, 0.4607]], "relaxed_in": "r²SCAN", "starting_structure": "a calculated one from the Alexandria database"}, "ground_state": {"method": "r²SCAN", "program": "our DFT code", "energy_above_hull_meV_per_atom": 83, "magnetic_order": "ferrimagnetic"}, "notes_on_the_results": {"notes": ["The remaining notes are on the crystal's structure and ground state.", "The crystal's relaxation began in space group F-43m with 6 atoms in the primitive cell, and didn't keep that symmetry."]}, "run_times": {"this_property": ["Our DFT code, r²SCAN single point with Bader charges (6 atoms, 10×10×10 k-mesh, spin-polarised): 86 s on 4 vCPUs (AMD EPYC)."]}}